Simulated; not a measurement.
{"formula": "LiCrV(PO4)2(OH)2", "space_group": "P1", "property": "band gap", "method": {"name": "HSE06, without phonons or spin–orbit coupling", "program": "dft", "known_error": "In our tests on 44 magnetic insulators of 3d metals, HSE06 missed the measured gap, mostly an edge of absorption, by 0.7 eV on average, and was usually too wide."}, "notes": ["The least direct gap is taken within one spin.", "Excitations within a partly filled d shell can absorb light far below this gap.", "Coordinates of k are in the reciprocal axes of the conventional cell.", "The remaining notes are on the crystal's structure and ground state.", "r²SCAN+U can choose the wrong magnetic order, or give one to a crystal that really has none."], "caution": "The crystal's structure or ground state is in some doubt; see the notes after the results.", "structure": {"cell": {"a": 5.211, "b": 5.233, "c": 7.251, "alpha": 106.21, "beta": 109.13, "gamma": 98.6}, "sites": [["Li", "1a", -0.0265, -0.0116, -0.0122], ["Cr", "1a", 0.8041, 0.4169, 0.8661], ["V", "1a", 0.8083, 0.4299, 0.3747], ["H", "1a", 0.1454, 0.4482, 0.2034], ["H", "1a", 0.4821, 0.4692, 0.5531], ["P", "1a", 0.1415, 0.0848, 0.6368], ["P", "1a", 0.4775, 0.7671, 0.1033], ["O", "1a", 0.0565, 0.7802, 0.4881], ["O", "1a", 0.105, 0.2739, 0.5052], ["O", "1a", 0.1676, 0.6958, 0.958], ["O", "1a", 0.4465, 0.1568, 0.7837], ["O", "1a", 0.5044, 0.5832, 0.2387], ["O", "1a", 0.5552, 0.0746, 0.2395], ["O", "1a", 0.6833, 0.4825, 0.5989], ["O", "1a", 0.6729, 0.7327, 0.986], ["O", "1a", 0.9496, 0.1089, 0.758], ["O", "1a", 0.9429, 0.3561, 0.139]], "relaxed_in": "r²SCAN+U (U = 1 eV on Cr and 1 eV on V)", "starting_structure": "a calculated one from the Materials Project"}, "values": {"band_gap_eV": 2.56, "gap_type": "indirect, but nearly direct", "valence_top_at": "zone-boundary point k = (0.5, 0, −0.5)", "conduction_bottom_at": "zone-boundary point k = (0.5, 0, 0)", "least_direct_gap_eV": 2.58, "least_direct_gap_at": "zone-boundary point k = (0.5, 0, −0.5)", "sizes_of_the_largest_moments_within_atomic_spheres_μB": {"Cr": 2.42, "V": 0.82}}, "ground_state": {"method": "r²SCAN+U", "program": "dft", "energy_above_hull_meV_per_atom": 6, "band_gap_eV": 1.15, "magnetic_order": "ferromagnetic"}, "notes_on_the_results": {"notes": ["Both edges belong to the majority spin.", "The remaining notes are on the crystal's structure and ground state.", "The gap depends on the magnetic order: on the k-points of the final runs in r²SCAN+U, an order with opposed spins at +0.5 meV per Cr or V atom has a gap about 0.4 eV wider than the given order's."]}, "run_times": {"this_property": ["HSE06 single point with band energies (17 atoms, 45 k-points, bands at 8 k-points, spin-polarised): 98 s on 16 vCPUs (Intel Xeon)."]}}